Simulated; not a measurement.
{"formula": "CaWON2", "space_group": "P1", "property": "infrared spectrum", "method": {"name": "r²SCAN, from the harmonic vibrations at Γ and the Born charges", "program": "dft", "known_error": "In our tests of r²SCAN on 200 measured infrared and Raman lines of 41 crystals, half of the frequencies were within 1.6% and nine in ten within 7%, soft ones worst, but no intensity was compared with a measurement."}, "notes": ["By symmetry, the optical modes are 57A, seen in both Raman and infrared spectra.", "Only a few kinds of bond are examined in naming a mode's motion, so it may also stretch others.", "The lines are at their harmonic, transverse frequencies. Stability away from Γ wasn't calculated. Intensities are areas, averaged over directions and for a mole of the formula as it's written. A relative one has the largest as 100. Only the main shares of the kinetic energy are given.", "The values leave out spin–orbit coupling."], "structure": {"cell": {"a": 5.516, "b": 5.533, "c": 9.632, "alpha": 74.29, "beta": 73.61, "gamma": 60.7}, "sites": [["Ca", "1a", 0, 0, 0], ["Ca", "1a", 0.2383, 0.2488, 0.2526], ["Ca", "1a", 0.4919, 0.49, 0.4991], ["Ca", "1a", 0.7449, 0.7788, 0.7348], ["W", "1a", 0.0939, 0.1504, 0.6344], ["W", "1a", 0.3542, 0.3984, 0.8727], ["W", "1a", 0.6291, 0.6328, 0.1173], ["W", "1a", 0.8778, 0.8561, 0.3672], ["O", "1a", 0.0791, 0.9032, 0.5303], ["O", "1a", 0.5181, 0.0271, 0.5312], ["O", "1a", 0.5618, 0.3766, 0.0441], ["O", "1a", 0.7846, 0.2494, 0.3019], ["N", "1a", 0.0203, 0.4843, 0.0339], ["N", "1a", 0.2112, 0.3155, 0.7521], ["N", "1a", 0.232, 0.717, 0.255], ["N", "1a", 0.2987, 0.7505, 0.7863], ["N", "1a", 0.487, 0.9447, 0.992], ["N", "1a", 0.6839, 0.8099, 0.2595], ["N", "1a", 0.7647, 0.2073, 0.7671], ["N", "1a", 0.9605, 0.4802, 0.502]], "relaxed_in": "r²SCAN", "starting_structure": "a calculated one from the Open Quantum Materials Database"}, "values": {"infrared_active_lines": 57, "strongest_line_cm-1": 742, "its_intensity_km_per_mol": 1574, "total_intensity_km_per_mol": 12617, "highest_polar_longitudinal_frequency_cm-1": 1074, "lines": [{"frequency_cm-1": 66, "symmetry": "A", "relative_intensity": 4, "raman_active": true, "kinetic_energy": "N 52%, Ca 18%, W 18%"}, {"frequency_cm-1": 81, "symmetry": "A", "relative_intensity": 2, "raman_active": true, "kinetic_energy": "W 55%, N 20%, Ca 16%"}, {"frequency_cm-1": 88, "symmetry": "A", "relative_intensity": 1, "raman_active": true, "kinetic_energy": "W 48%, Ca 24%, N 16%"}, {"frequency_cm-1": 97, "symmetry": "A", "relative_intensity": 4, "raman_active": true, "kinetic_energy": "W 40%, N 31%, Ca 17%"}, {"frequency_cm-1": 111, "symmetry": "A", "relative_intensity": 11, "raman_active": true, "kinetic_energy": "W 46%, Ca 23%, O 18%"}, {"frequency_cm-1": 119, "symmetry": "A", "relative_intensity": 12, "raman_active": true, "kinetic_energy": "W 49%, Ca 31%"}, {"frequency_cm-1": 135, "symmetry": "A", "relative_intensity": 5, "raman_active": true, "kinetic_energy": "Ca 51%, W 40%"}, {"frequency_cm-1": 139, "symmetry": "A", "relative_intensity": 3, "raman_active": true, "kinetic_energy": "Ca 54%, W 32%"}, {"frequency_cm-1": 161, "symmetry": "A", "relative_intensity": 3, "raman_active": true, "kinetic_energy": "Ca 57%, W 25%"}, {"frequency_cm-1": 168, "symmetry": "A", "relative_intensity": 8, "raman_active": true, "kinetic_energy": "Ca 57%, W 29%"}, {"frequency_cm-1": 173, "symmetry": "A", "relative_intensity": 14, "raman_active": true, "kinetic_energy": "Ca 75%"}, {"frequency_cm-1": 180, "symmetry": "A", "relative_intensity": 4, "raman_active": true, "kinetic_energy": "Ca 69%, W 19%"}, {"frequency_cm-1": 181, "symmetry": "A", "relative_intensity": 5, "raman_active": true, "kinetic_energy": "Ca 70%, W 18%"}, {"frequency_cm-1": 188, "symmetry": "A", "relative_intensity": 5, "raman_active": true, "kinetic_energy": "Ca 56%, W 32%"}, {"frequency_cm-1": 196, "symmetry": "A", "relative_intensity": 11, "raman_active": true, "kinetic_energy": "Ca 60%, W 18%"}, {"frequency_cm-1": 201, "symmetry": "A", "relative_intensity": 7, "raman_active": true, "kinetic_energy": "W 44%, Ca 36%"}, {"frequency_cm-1": 205, "symmetry": "A", "relative_intensity": 4, "raman_active": true, "kinetic_energy": "Ca 42%, W 40%"}, {"frequency_cm-1": 210, "symmetry": "A", "relative_intensity": 1, "raman_active": true, "kinetic_energy": "Ca 70%, W 21%"}, {"frequency_cm-1": 216, "symmetry": "A", "relative_intensity": 1, "raman_active": true, "kinetic_energy": "Ca 46%, W 39%"}, {"frequency_cm-1": 221, "symmetry": "A", "relative_intensity": 3, "raman_active": true, "kinetic_energy": "Ca 73%"}, {"frequency_cm-1": 230, "symmetry": "A", "relative_intensity": 6, "raman_active": true, "kinetic_energy": "Ca 55%, W 31%"}, {"frequency_cm-1": 235, "symmetry": "A", "relative_intensity": 3, "raman_active": true, "kinetic_energy": "W 71%, Ca 16%"}, {"frequency_cm-1": 248, "symmetry": "A", "relative_intensity": 16, "raman_active": true, "kinetic_energy": "W 56%, Ca 15%"}, {"frequency_cm-1": 254, "symmetry": "A", "relative_intensity": 61, "raman_active": true, "kinetic_energy": "N 42%, O 28%, Ca 15%"}, {"frequency_cm-1": 262, "symmetry": "A", "relative_intensity": 9, "raman_active": true, "kinetic_energy": "N 30%, Ca 30%, O 27%"}, {"frequency_cm-1": 267, "symmetry": "A", "relative_intensity": 10, "raman_active": true, "kinetic_energy": "O 37%, W 28%, Ca 18%"}, {"frequency_cm-1": 278, "symmetry": "A", "relative_intensity": 8, "raman_active": true, "kinetic_energy": "O 38%, N 34%, W 18%"}, {"frequency_cm-1": 283, "symmetry": "A", "relative_intensity": 16, "raman_active": true, "kinetic_energy": "N 65%, O 25%"}, {"frequency_cm-1": 300, "symmetry": "A", "relative_intensity": 3, "raman_active": true, "kinetic_energy": "N 74%, O 19%"}, {"frequency_cm-1": 302, "symmetry": "A", "relative_intensity": 34, "raman_active": true, "kinetic_energy": "N 46%, O 39%"}, {"frequency_cm-1": 307, "symmetry": "A", "relative_intensity": 29, "raman_active": true, "kinetic_energy": "N 57%"}, {"frequency_cm-1": 314, "symmetry": "A", "relative_intensity": 30, "raman_active": true, "kinetic_energy": "O 44%, N 38%"}, {"frequency_cm-1": 329, "symmetry": "A", "relative_intensity": 7, "raman_active": true, "kinetic_energy": "N 63%, O 30%"}, {"frequency_cm-1": 344, "symmetry": "A", "relative_intensity": 2, "raman_active": true, "kinetic_energy": "N 48%, O 42%"}, {"frequency_cm-1": 355, "symmetry": "A", "relative_intensity": 69, "raman_active": true, "kinetic_energy": "N 62%, O 22%"}, {"frequency_cm-1": 382, "symmetry": "A", "relative_intensity": 4, "raman_active": true, "kinetic_energy": "O 50%, N 46%"}, {"frequency_cm-1": 405, "symmetry": "A", "relative_intensity": 4, "raman_active": true, "kinetic_energy": "N 63%, O 34%"}, {"frequency_cm-1": 424, "symmetry": "A", "relative_intensity": 2, "raman_active": true, "kinetic_energy": "O 57%, N 39%"}, {"frequency_cm-1": 437, "symmetry": "A", "relative_intensity": 2, "raman_active": true, "kinetic_energy": "N 73%, O 25%"}, {"frequency_cm-1": 460, "symmetry": "A", "relative_intensity": 0, "raman_active": true, "kinetic_energy": "N 64%, O 34%"}, {"frequency_cm-1": 477, "symmetry": "A", "relative_intensity": 3, "raman_active": true, "kinetic_energy": "N 72%, O 24%"}, {"frequency_cm-1": 481, "symmetry": "A", "relative_intensity": 3, "raman_active": true, "kinetic_energy": "N 76%, O 20%"}, {"frequency_cm-1": 492, "symmetry": "A", "relative_intensity": 2, "raman_active": true, "kinetic_energy": "N 69%, O 26%"}, {"frequency_cm-1": 502, "symmetry": "A", "relative_intensity": 4, "raman_active": true, "kinetic_energy": "N 70%, O 28%"}, {"frequency_cm-1": 511, "symmetry": "A", "relative_intensity": 0, "raman_active": true, "kinetic_energy": "N 89%"}, {"frequency_cm-1": 537, "symmetry": "A", "relative_intensity": 2, "raman_active": true, "kinetic_energy": "O 65%, N 33%"}, {"frequency_cm-1": 563, "symmetry": "A", "relative_intensity": 8, "raman_active": true, "kinetic_energy": "O 73%, N 25%"}, {"frequency_cm-1": 588, "symmetry": "A", "relative_intensity": 3, "raman_active": true, "kinetic_energy": "O 83%"}, {"frequency_cm-1": 597, "symmetry": "A", "relative_intensity": 27, "raman_active": true, "kinetic_energy": "O 72%, N 26%"}, {"frequency_cm-1": 742, "symmetry": "A", "relative_intensity": 100, "raman_active": true, "kinetic_energy": "N 94%", "motion": "stretches W–N"}, {"frequency_cm-1": 761, "symmetry": "A", "relative_intensity": 76, "raman_active": true, "kinetic_energy": "N 94%", "motion": "stretches W–N"}, {"frequency_cm-1": 777, "symmetry": "A", "relative_intensity": 49, "raman_active": true, "kinetic_energy": "N 95%", "motion": "stretches W–N"}, {"frequency_cm-1": 821, "symmetry": "A", "relative_intensity": 11, "raman_active": true, "kinetic_energy": "N 92%", "motion": "stretches W–N"}, {"frequency_cm-1": 840, "symmetry": "A", "relative_intensity": 75, "raman_active": true, "kinetic_energy": "N 94%", "motion": "stretches W–N"}, {"frequency_cm-1": 977, "symmetry": "A", "relative_intensity": 5, "raman_active": true, "kinetic_energy": "N 90%", "motion": "stretches W–N"}, {"frequency_cm-1": 1027, "symmetry": "A", "relative_intensity": 3, "raman_active": true, "kinetic_energy": "N 94%", "motion": "stretches W–N"}, {"frequency_cm-1": 1067, "symmetry": "A", "relative_intensity": 5, "raman_active": true, "kinetic_energy": "N 95%", "motion": "stretches W–N"}]}, "ground_state": {"method": "r²SCAN", "program": "dft", "energy_above_hull_meV_per_atom": 0, "magnetic_order": "none"}, "notes_on_the_results": {"notes": ["The Born charges, as means over directions and each element's atoms, are 2.51 for Ca, 8.17 for W, −3.17 for O and −3.75 for N. A line's dipole needn't follow from the mean Born charges, since their principal values run from 5.50 to 10.61 for W, from −6.10 to −1.79 for O and from −7.98 to −1.57 for N.", "The remaining notes are on the crystal's structure and ground state.", "At its size, the gap in r²SCAN is typically 20 to 40% too narrow, by our tests, and can be under half the real one."]}, "run_times": {"this_property": ["r²SCAN DFPT Γ-point phonons, permittivity and Born charges with their ground state (20 atoms, 108 k-points, further k-points of its own for the field's response): 2.9 min on 16 vCPUs (AMD EPYC)."]}}